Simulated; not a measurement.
{"formula": "Np(SeO3)2", "space_group": "P2_1/c", "property": "effective masses", "method": {"name": "r²SCAN without spin–orbit coupling or phonons, as the bare bands' conductivity masses, averaged over each edge's carriers at 300 K", "program": "The DFT code and BoltzTraP2 26.3.1"}, "notes": ["A carrier's mass is the harmonic mean over directions.", "The distance to the next band is the least at one k-point, among the states within 0.1 eV of the edge.", "A density-of-states mass is that of one band with both spins which would hold as many carriers.", "The moments are held in their order, which a real crystal may have lost at 300 K. Another order, even of nearly the same energy, can halve or double a heavy mass.", "Values are capped at 50 mₑ. A heavier mass is only rough, and the interpolation's noise can make it far too light.", "In reality an actinide's 5f bands are much changed by spin–orbit coupling and by correlation, which are left out, so the figures for any edge that is made of them are only a rough guide.", "Coordinates of k are in the reciprocal axes of the conventional cell.", "The remaining notes are on the crystal's structure and ground state.", "A partly filled 5f shell has several states in r²SCAN, and a calculation can end in one that is up to 0.1 eV per atom above the lowest, with another gap and another ranking of the magnetic orders.", "The ground state's moments on neptunium are the spins alone, without the orbital moments that spin–orbit coupling brings. The real moments on neptunium, and their order, may be quite different, or they may vanish.", "r²SCAN puts the filled 5f levels of neptunium too high and the empty ones too low, so the real gap may be much wider than r²SCAN's, as it was by 1.5 to 2 eV in our tests of three dioxides.", "r²SCAN can choose the wrong magnetic order, or give one to a crystal that really has none."], "caution": "Some of these results are doubtful; see the notes after them.", "structure": {"cell": {"a": 7.027, "b": 10.756, "c": 8.663, "beta": 125.71}, "sites": [["Np", "4e", 0.2454, 0.0976, 0.4896], ["Se", "4e", 0.1947, 0.7164, 0.9321], ["Se", "4e", 0.2853, 0.0733, 0.0718], ["O", "4e", 0.009, 0.6021, 0.916], ["O", "4e", 0.0512, 0.7428, 0.2018], ["O", "4e", 0.1512, 0.0846, 0.1828], ["O", "4e", 0.3878, 0.6057, 0.9569], ["O", "4e", 0.4131, 0.2176, 0.1227], ["O", "4e", 0.4707, 0.016, 0.782]], "relaxed_in": "r²SCAN", "starting_structure": "a measured one from the Crystallography Open Database"}, "values": {"electron_mass_mₑ": 14, "electron_masses_by_direction_mₑ": {"at 7° from the normal to the bc plane": 9.4, "along b": 11, "at 7° from c": "over 50"}, "electron_density_of_states_mass_mₑ": 6.4, "effective_density_of_conduction_states_at_300_K_per_cm3": 4e+20, "conduction_bottom_at": "Γ", "distance_to_the_next_conduction_band_of_its_spin_eV": 0.0, "distance_to_the_conduction_bottom_of_the_other_spin_eV": 0.89, "hole_mass_mₑ": 14, "hole_masses_by_direction_mₑ": {"at 7° from a": 8.7, "along b": 18, "at 7° from the normal to the ab plane": 21}, "hole_density_of_states_mass_mₑ": 7.4, "effective_density_of_valence_states_at_300_K_per_cm3": 5e+20, "valence_top_at": "near k = (0.53, 0, −0.2)", "distance_to_the_next_valence_band_of_its_spin_eV": 0.0, "distance_to_the_valence_top_of_the_other_spin_eV": 0.93}, "ground_state": {"method": "r²SCAN", "program": "dft", "energy_above_hull_meV_per_atom": 0, "magnetic_order": "ferromagnetic"}, "notes_on_the_results": {"notes": ["Electrons, whose edge lies at Γ: 9.41 mₑ at 7° from the normal to the bc plane, 10.6 along b and 51 at 7° from c, with a harmonic mean of 13.6. Their density-of-states mass, that of one band with both spins which would hold as many carriers as all their valleys do, is 6.35 mₑ. At the edge's own wavevector, the next band of its spin lies 0.13 eV higher. Among the states within 0.1 eV of the edge, that vertical distance falls to zero. The other spin's edge lies about 0.89 eV higher.", "HSE06 puts the valence top at zone-boundary point k = (0, 0.5, 0.5), so the holes' masses may differ from these.", "The gap of these bands, 1.39 eV, is well under HSE06's, 3.47, so their edges may be other states than the real ones, or have other shapes.", "The remaining notes are on the crystal's structure and ground state.", "An estimate puts this formula's other structure higher. It rests on a stored DFT result in the DFT code's r²SCAN+rVV10, shifted by a fit to the scale of the DFT code's r²SCAN. Only the shift depends on a structure that a learned potential relaxed."], "on_the_method": {"known_error": "We have no test on magnets or on bands as narrow as its electrons' and holes', whose masses depend strongly on the functional, and whose real carriers often hop as small polarons."}}, "run_times": {"this_property": ["r²SCAN single point with band energies, 8 runs (36 atoms, 108 k-points, spin-polarised): from 5.5 min (bands at 1 k-point) to 9.2 min (bands at 226 k-points) on 16 vCPUs (AMD EPYC), summing to 58 min.", "BoltzTraP2, band interpolation and Boltzmann transport (36 atoms, 24 bands, 265 irreducible k-points): 8 s on 4 vCPUs (AMD EPYC).", "Together these used 16 vCPU-hours."]}}